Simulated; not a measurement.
{"formula": "Sc3Zr2Fe2", "space_group": "C2/m", "property": "magnetic ground state among collinear orders", "method": {"name": "r²SCAN", "program": "dft", "known_error": "On metals of V to Ni other than oxides and halides in our tests, it told rightly whether a magnet has a net moment or is an antiferromagnet in 82 of 96, made strong magnets' net moments 14% too large on average, and gave moments to 13 of 22 that have no magnetic order. Its competing phases and elements may have used any of our builds. Put on one zero, their energies agreed within 0.13 meV per atom in nine of ten, but about one magnetic run in fifty ended in another state."}, "notes": ["The moments are spins alone, and a site's is that within a sphere whose radius is about 0.4 of its atom's shortest bond.", "A label such as Sc2 counts that element's sites, in the structure's order.", "r²SCAN puts the magnetic metals Cr, Fe and Co too low in energy beside many of their compounds, so one that has been made can seem unstable, most of all where that element is among its competing phases.", "Plain r²SCAN's moments in the antiferromagnetic metals that we tested were about right where the measured ones are large, but 1 to 2 μB too high where those are about 2 μB or less. Plain r²SCAN also gives moments, small or large, to many metals that have no magnetic order."], "caution": "Some of these results are doubtful; see the notes after them.", "structure": {"cell": {"a": 11.319, "b": 3.461, "c": 7.83, "beta": 113.77}, "sites": [["Sc", "2a", 0, 0, 0], ["Sc", "4i", 0.1195, 0, 0.4374], ["Zr", "4i", 0.3421, 0, 0.1845], ["Fe", "4i", 0.3205, 0, 0.7928]], "relaxed_in": "r²SCAN", "starting_structure": "a calculated one from the Alexandria database"}, "values": {"magnetic_order": "antiferromagnetic", "kind_of_order_is_decided_in_this_method": true, "net_moment_μB_per_formula_unit": 0.0, "site_moments_μB": {"Sc2": [0.03, -0.03], "Zr": [0.24, -0.24], "Fe": [1.97, -1.97]}, "list_of_orders": [{"order": "the ground state's order (spins opposed in none of the Fe–Fe pairs at 3.46 Å, all at 4.05 Å, all at 4.50 Å and all at 4.55 Å)", "energy_meV_per_magnetic_atom": -69}, {"order": "spins opposed in none of the Fe–Fe pairs at 3.46 Å, all at 4.05 Å, none at 4.50 Å and all at 4.55 Å", "energy_meV_per_magnetic_atom": -17.1}, {"order": "spins opposed in none of the Fe–Fe pairs at 3.46 Å, all at 4.05 Å, all at 4.50 Å and none at 4.55 Å", "energy_meV_per_magnetic_atom": -7.9}, {"order": "parallel spins on Fe", "energy_meV_per_magnetic_atom": 0}, {"order": "spins opposed in all of the Fe–Fe pairs at 3.46 Å, none at 4.05 Å, half at 4.50 Å and half at 4.55 Å", "energy_meV_per_magnetic_atom": 64}]}, "ground_state": {"method": "r²SCAN", "program": "dft", "energy_above_hull_meV_per_atom": 148}, "notes_on_the_results": {"notes": ["By their coarse meshes of k-points, the list's energies can be several meV off.", "Spins are parallel out to 3.46 Å, and opposed in all of the Fe–Fe pairs at 4.05 Å and in all at 4.50 Å. The spins form alternating (001) layers, 3.0 to 4.2 Å apart.", "This is the lowest state found from 24 collinear starts. The list's distances and energies, per Fe, are from rougher runs with fewer k-points, on one structure close to the final one. With the two compared states relaxed and with the full k-points, this state lies 36 meV per Fe below the state whose large Fe spins are parallel. The list leaves out further states, from +7.0 up."]}}